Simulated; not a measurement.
{"formula": "Y12Ni5Ga", "space_group": "Immm", "property": "Bader charges", "method": {"name": "r²SCAN, with Bader's analysis of the density", "program": "our DFT code", "known_error": "In our tests on over 100 crystals, our DFT code's and VASP's mean charges of an element differed by 0.01 e in the median, and by about 0.3 e at most, in perchlorates, where our DFT code's match a calculation with all the electrons."}, "notes": ["Sites are numbered by element in the order of the structure's list, and are given only where an element's atoms differ by 0.05 e or more.", "A Bader charge is not an oxidation state: in a salt it's usually smaller, and in an alloy it also counts how the atoms share the space.", "Our own script averages the atoms' charges, and gives any maximum of the density on a bond between two like atoms of a non-metal or metalloid to those atoms.", "Electrons between the atoms, as in an electride, count as an atom's unless the density has a maximum there."], "values": {"mean_charges_e": {"Y": 1.07, "Ni": -2.08, "Ga": -2.44}, "charges_of_unlike_sites_e": {"Y1": 0.77, "Y2": 1.2, "Y3": 1.24, "Ni1": -2.43, "Ni2": -1.97, "Ni3": -2.01}, "mean_basin_volumes_Å3": {"Y": 21.5, "Ni": 27.7, "Ga": 42.0}}, "structure": {"cell": {"a": 9.332, "b": 9.605, "c": 9.8}, "sites": [["Y", "8l", 0, 0.1901, 0.215], ["Y", "8m", 0.3033, 0, 0.326], ["Y", "8n", 0.2945, 0.1815, 0], ["Ni", "2a", 0, 0, 0], ["Ni", "4g", 0, 0.363, 0], ["Ni", "4j", 0.5, 0, 0.1238], ["Ga", "2c", 0.5, 0.5, 0]], "relaxed_in": "r²SCAN", "starting_structure": "a calculated one from the Alexandria database"}, "ground_state": {"method": "r²SCAN", "program": "our DFT code", "energy_above_hull_meV_per_atom": 6, "magnetic_order": "none"}, "run_times": {"this_property": ["Our DFT code, r²SCAN single point with Bader charges (18 atoms, 6×6×6 k-mesh): 32 s on 16 vCPUs (AMD EPYC)."]}}